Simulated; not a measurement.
{"formula": "La2AuSn", "space_group": "Amm2", "property": "orbital make-up of the electronic states", "method": {"name": "r²SCAN, with Löwdin's projections of the states", "program": "our DFT code", "known_error": "In our tests on 61 crystals, our DFT code and VASP agreed within 0.05 eV on a centre and 1 point on a share nine times in ten, but another choice of orbitals often changes a share by 10 to 60% of itself, and typically moves a centre by 0.1 eV, or by 0.3 for an early metal's d and 0.7 for a metal's p."}, "notes": ["Our DFT code projects the states on free atoms' orbitals, made orthogonal by Löwdin's method, and our own script averages over energy, so counts and shares are approximate.", "A shell's centre is the mean energy of the middle 80% of its filled states, over all its element's atoms, and its marks are the means around their 10% and 90% points. Its count includes its share of the bonds, so a formally empty shell has one too.", "Energies are from the Fermi level, and states are counted down to −12 eV, or −17 for La 5d, Sn 5s and Sn 5p. A shell may have gaps between its marks, so its centre is a mean and needn't be a level. Weight in a distant band can pull a mark far out, and the centre too.", "Densities of states are of both spins, and are converged to about 5%, except beside narrow peaks and in dips. Those at the Fermi level are averaged over about 0.1 eV, so beside a steep edge they take in its tail.", "The rest of the states lies in shells that aren't named, such as most elements' outer s, or in no orbital, as between the atoms. Most metals' empty p shells aren't projected on, so their neighbours' counts and shares take in part of that weight.", "The d shell of La is wide enough to take in part of the neighbours' states, so its weight in the filled states and at the Fermi level can be too high.", "The f shell of La is empty in the free atom, so its count is mixed in from other states, and its weight in the filled states and at the Fermi level depends much on the projection.", "These states are calculated without spin–orbit coupling, which would split Au 5d and Sn 5p."], "structure": {"cell": {"a": 4.622, "b": 4.479, "c": 11.757}, "sites": [["La", "2a", 0, 0, 0], ["La", "2b", 0.5, 0, 0.2756], ["Au", "2a", 0, 0, 0.7278], ["Sn", "2b", 0.5, 0, 0.5612]], "relaxed_in": "r²SCAN", "starting_structure": "a calculated one from the Open Quantum Materials Database"}, "values": {"filled_shells": {"La 5d": {"electrons_per_atom": 2.0, "centre_eV": -2.05, "lower_mark_eV": -5.7, "upper_mark_eV": -0.3}, "La 4f": {"electrons_per_atom": 0.1, "centre_eV": -1.58, "lower_mark_eV": -4.9, "upper_mark_eV": -0.2}, "Au 5d": {"electrons_per_atom": 9.5, "centre_eV": -4.86, "lower_mark_eV": -5.1, "upper_mark_eV": -4.5}, "Sn 5s": {"electrons_per_atom": 1.4, "centre_eV": -7.26, "lower_mark_eV": -7.9, "upper_mark_eV": -4.0}, "Sn 5p": {"electrons_per_atom": 3.1, "centre_eV": -1.77, "lower_mark_eV": -4.5, "upper_mark_eV": -0.7}}, "states_at_the_fermi_level_per_eV_per_atom": 0.8, "mean_states_per_eV_per_atom_in_ranges_from_the_fermi_level": {"−1.5 to 0 eV": 0.79, "−0.3 to 0 eV": 0.56, "0 to 0.3 eV": 1.21, "0 to 1.5 eV": 1.02}, "shares_at_the_fermi_level_percent": {"La 5d": 68, "Sn 5p": 8, "La 4f": 6, "Au 5d": 3, "the rest": 15}, "states_at_the_fermi_level_per_eV_per_atom_of_its_element": {"La 5d": 1.09, "La 4f": 0.094, "Au 5d": 0.088, "Sn 5s": 0.013, "Sn 5p": 0.24}}, "ground_state": {"method": "r²SCAN", "program": "our DFT code", "energy_above_hull_meV_per_atom": 40, "magnetic_order": "none"}, "notes_on_the_results": {"notes": ["Within 1.5 eV of the Fermi level the density of states, per eV and atom and averaged over about 0.1 eV, is highest (1.76) at the upper end of that range. Within 1.5 eV of the Fermi level it is lowest (0.38) at −0.35 eV."]}, "run_times": {"this_property": ["Our DFT code, r²SCAN single point with density of states (4 atoms, 648 k-points, 3,584-point k-mesh for the density of states): 33 s on 16 vCPUs (AMD EPYC)."]}}